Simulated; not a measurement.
{"formula": "Ba2CoO4", "space_group": "Pnma", "property": "lattice thermal conductivity", "of": {"temperature_K": 600}, "method": {"name": "the phonons' Boltzmann equation by relaxation times, with three-phonon and isotope scattering but none by spins, and wave-like tunnelling between branches, on forces from r²SCAN+U", "program": "The DFT code and phono3py 4.13, with our own scripts for the force constants", "known_error": "In our tests near 300 K, some in PBEsol, crystals that were too anharmonic for this method or had imaginary modes came out at 0.3 to 4 times the measured value."}, "notes": ["The crystal is taken as perfectly ordered, and any mixing of its elements on one kind of site, as in a solid solution, would usually lower the conductivity, and greatly if their masses differ widely.", "An element's sites are numbered in the order in which the structure lists them.", "Wavevectors q are in the reciprocal axes of the conventional cell.", "The remaining notes are on the crystal's structure and ground state.", "In our tests on oxides, the gap in r²SCAN with a U missed measured ones by 0.5 eV on average, and was about as often too wide as too narrow.", "r²SCAN+U can choose the wrong magnetic order, or give one to a crystal that really has none."], "caution": "Some of these results are doubtful; see the notes after them.", "structure": {"cell": {"a": 7.633, "b": 5.878, "c": 10.494}, "sites": [["Ba", "4c", 0.0111, 0.25, 0.1905], ["Ba", "4c", 0.3514, 0.25, 0.9223], ["Co", "4c", 0.2761, 0.25, 0.5775], ["O", "4c", 0.0089, 0.25, 0.9162], ["O", "4c", 0.1912, 0.25, 0.4166], ["O", "8d", 0.1838, 0.0015, 0.6483]], "relaxed_in": "r²SCAN+U (U = 2.3 eV on Co)", "starting_structure": "a calculated one from the Materials Project"}, "values": {"conductivity_W_per_m_K": null}, "ground_state": {"method": "r²SCAN+U", "program": "dft", "energy_above_hull_meV_per_atom": 0, "magnetic_order": "antiferromagnetic"}, "notes_on_the_results": {"notes": ["The conductivity isn't settled, since the fitted force constants give imaginary phonons, among them one of 9i cm⁻¹ at q = (0, 0, 1/4) (in the Brillouin zone of Pnma), moving the atoms mostly along b, with 64% of its kinetic energy on Ba (34% on Ba2 and 30% on Ba1), 22% on O (10% on O3) and 14% on Co, which may be the fit's error or a real instability.", "With the imaginary modes simply left out, phono3py gives 0.71 W/(m K) at 600 K, as a mean over directions, with principal values from 0.59 to 0.82. That is by relaxation times and tunnelling, and without four-phonon scattering. It may be far off, and counts as no value. In our test in DFT, five real crystals with modes of up to 110i cm⁻¹ came out at 0.3 to 1.9 times their measured conductivities.", "The forces are those of the antiferromagnetic state that was calculated, at 0 K. Its spins then have less symmetry than the crystal, so the fit averages the force constants over their domains, and misses the harmonic forces by 0.2%. Heat that the spins carry is left out, and so is their scattering of phonons. That scattering would lower the lattice's part, above all where the spins are disordered. In our test at 300 K, MnF₂, MnO and MnTe, and NiO and Fe₂O₃ with a U, came out at 0.7 to 1.4 times their measured conductivities, but Cr₂O₃ at 3.4 times.", "Its harmonic spectrum, by frozen waves, leaves it unsettled whether any mode is imaginary. The lowest came out at 10i cm⁻¹ at q = (0, 0, 1/4)."]}, "run_times": {"this_property": ["Drawing of randomly displaced supercells: 4 s on 4 vCPUs (AMD EPYC).", "r²SCAN+U single point, 30 runs (spin-polarised): from 67 s (224 atoms, 1 k-point) to 11 min (280 atoms, 2×2×2 k-mesh) on 16 vCPUs (AMD EPYC), summing to 88 min.", "PBEsol+U single point, 2 runs (56 atoms, spin-polarised): 12 s (12 k-points) and 44 s (54 k-points) on 16 vCPUs (AMD EPYC).", "PBEsol+U relaxation (56 atoms, 12 k-points, spin-polarised, 6 steps): 24 s on 16 vCPUs (AMD EPYC).", "PBEsol+U single point with band energies, 3 runs (56 atoms, 54 k-points, spin-polarised): from 44 s (bands at 13 k-points) to 2.2 min (bands at 61 k-points) on 16 vCPUs (AMD EPYC), summing to 4.2 min.", "PBEsol+U DFPT permittivity and Born charges with their ground state (56 atoms, 24 k-points, 96-point k-mesh for the field's response in a reduced basis, spin-polarised): 25 min on 32 vCPUs (AMD EPYC).", "phono3py, harmonic phonons, after a fit of force constants to given forces (28 atoms, 175 q-points): 2.0 min on 16 vCPUs (AMD EPYC).", "phono3py, phonon Boltzmann transport by relaxation times with three-phonon scattering, after a fit of force constants to given forces (28 atoms, 175 q-points): 3.6 min on 16 vCPUs (AMD EPYC).", "Together these used 40 vCPU-hours."]}}